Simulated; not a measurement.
{"material": "amorphous Co₆₂P₂₄Si₁₄", "nominal_atomic_percent": {"Co": 62.0, "P": 24.0, "Si": 14.0}, "how_its_cells_were_made": "The learned potential PET-OMat-S 1.0 cooled 4 melts of about 100 atoms (starting temperature 1500 to 1800 K) at 17 to 19 K/ps, with its pressure corrected to DFT's, to 45% of their starting temperature, and then to 300 K in a few ps. VASP, in r²SCAN at one k-point, with collinear spin from a ferromagnetic start, then relaxed each glass's atoms and volume at 0 K. So fast a quench leaves more disorder than a real glass has, and the composition may really crystallise or unmix.", "cell": "Number 4 of 4. One cell's values scatter about the glass's.", "atoms_in_the_cell": {"Co": 62, "P": 24, "Si": 14}, "structure": {"method": "A learned potential's quench, relaxed in r²SCAN by VASP.", "cubic_cell_side_angstrom": 10.341, "positions_angstrom": {"Co": [[2.12, 6.02, 4.92], [7.76, 0.61, 0.39], [2.91, 6.62, 2.53], [8.49, 8.75, 10.07], [4.34, 0.08, 5.06], [1.1, 3.08, 0.85], [9.66, 1.01, 5.72], [0.96, 0.7, 1.92], [6.55, 1.5, 4.3], [2.26, 9.95, 3.78], [2.47, 1.94, 8.33], [3.95, 9.99, 7.63], [8.63, 7.39, 6.03], [6.0, 6.47, 2.98], [3.4, 6.15, 9.27], [0.88, 7.85, 6.21], [6.45, 4.28, 4.1], [4.75, 5.2, 1.08], [7.68, 9.72, 5.19], [2.06, 1.64, 5.75], [2.9, 9.67, 1.31], [8.57, 7.75, 2.31], [4.33, 8.78, 9.92], [3.87, 4.47, 3.87], [9.87, 4.2, 4.54], [8.57, 6.63, 8.63], [7.36, 5.21, 6.43], [2.51, 2.28, 3.27], [3.55, 3.34, 10.15], [1.0, 10.19, 7.45], [2.17, 8.23, 8.36], [5.15, 1.92, 6.58], [10.24, 7.22, 0.14], [5.05, 6.0, 7.29], [0.71, 9.57, 10.13], [8.43, 5.18, 2.35], [1.77, 5.47, 0.58], [7.76, 10.15, 2.77], [6.08, 7.07, 9.46], [0.75, 6.14, 8.46], [10.03, 2.99, 8.94], [9.72, 4.91, 0.01], [4.92, 2.68, 2.32], [6.1, 7.58, 5.37], [5.08, 0.7, 0.67], [8.3, 2.95, 1.12], [10.1, 6.64, 4.05], [1.35, 4.64, 2.94], [9.08, 1.73, 3.37], [3.56, 7.87, 5.98], [1.24, 4.05, 6.79], [6.36, 8.49, 1.28], [0.88, 8.27, 2.08], [9.02, 3.3, 6.66], [3.76, 3.92, 7.63], [7.72, 9.04, 7.68], [6.63, 3.35, 8.01], [4.54, 8.51, 3.28], [6.46, 0.87, 8.48], [9.97, 9.44, 3.98], [7.24, 4.83, 10.24], [9.15, 0.56, 8.52]], "P": [[2.01, 3.77, 4.84], [4.3, 7.83, 8.03], [6.43, 9.48, 9.67], [7.94, 2.31, 9.41], [2.49, 9.75, 5.97], [0.71, 1.11, 4.04], [4.31, 6.52, 4.42], [3.08, 4.06, 1.83], [6.48, 4.22, 1.9], [9.94, 3.46, 2.4], [8.04, 3.03, 4.78], [0.1, 6.12, 1.96], [6.88, 7.09, 7.38], [8.5, 4.5, 8.36], [2.62, 10.27, 9.4], [9.55, 9.33, 6.26], [4.56, 7.36, 1.28], [1.62, 7.95, 4.06], [0.43, 1.99, 7.25], [4.74, 2.16, 8.74], [6.81, 1.61, 2.04], [7.89, 6.78, 0.49], [5.36, 4.12, 6.03], [6.78, 8.5, 3.53]], "Si": [[10.04, 5.68, 6.34], [1.73, 4.14, 9.08], [10.09, 8.38, 8.41], [4.4, 2.33, 4.56], [7.84, 6.13, 4.33], [2.59, 6.02, 7.13], [5.9, 9.91, 6.5], [4.24, 0.46, 2.85], [2.89, 1.6, 1.05], [2.19, 7.69, 0.28], [5.25, 4.76, 9.25], [10.06, 1.36, 0.16], [9.5, 9.69, 1.53], [7.49, 1.46, 6.51]]}}, "density": {"method": "The volume that VASP's r²SCAN gave after the learned potential's quench.", "known_error": "Against 31 measured amorphous metals it was 3% high on average, and its root-mean-square error in a change was 9%.", "g_per_cm3": 7.19}}